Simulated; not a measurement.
{"formula": "Y6Cu5Ga", "space_group": "Cmmm", "property": "relaxed structure and formation energy", "method": {"name": "r²SCAN", "program": "dft", "known_error": "On alloys and other crystals with few anions or none in our tests, it missed measured formation enthalpies by 0.05 eV per atom and volumes by 1.5% on average. Its competing phases and elements may have used any of our builds. Put on one zero, their energies agreed within 0.13 meV per atom in nine of ten, but about one magnetic run in fifty ended in another state."}, "notes": ["A learned potential took the relaxation's first steps, and DFT finished it. No distortion of lower symmetry was looked for, except any that an order of spins or orbitals brings, so the crystal may be unstable against one.", "The hull is built from a list of measured and predicted phases of these elements, in the same method. Most of those were relaxed by a learned potential and then loosely by DFT, which in a few left the potential's cell as it was.", "In our tests the cohesive energies of 22 transition metals missed by 0.4 eV per atom on average, and a compound carries its elements' errors in proportion.", "The states at the Fermi level are averaged over about 0.1 eV.", "A label such as Y1 counts that element's sites, in the structure's order.", "The formation energy is relative to hcp Y (ferromagnetic in r²SCAN, unlike the real metal; the moments lower that metal by about 40 meV per Y atom), fcc Cu and α-Ga.", "Our list of phases has no other structure of this formula, so none was compared."], "values": {"formation_energy_eV_per_atom": -0.297, "energy_above_hull_meV_per_atom": 32, "cohesive_energy_eV_per_atom": 4.22, "band_gap_eV": 0.0, "states_at_fermi_level_per_eV_per_atom": 0.52, "unenhanced_sommerfeld_coefficient_mJ_per_K2_per_mol_of_atoms": 1.23, "density_g_per_cm3": 6.03, "volume_Å3_per_atom": 21.15, "magnetic_order": "none", "dimensions_of_bonding": 3, "is_polar": false, "nearest_neighbours_Å": {"Y–Cu": 2.99, "Y–Ga": 3.04}, "neighbours": {"Y1": "6 Cu (2 at 2.99 and 4 at 3.00 Å), 2 Ga at 3.04 Å and 6 Y (1 at 3.42, 4 at 3.50 and 1 at 3.58 Å)", "Y2": "7 Cu at 2.99 to 3.05 Å, 1 Ga at 3.05 Å and 6 Y at 3.43 to 3.53 Å", "Cu1": "8 Y (4 at 2.99 and 4 at 3.04 Å) and 4 Cu at 3.48 Å", "Cu2": "8 Y (2 at 2.99, 2 at 3.00 and 4 at 3.01 Å) and 6 Cu (2 at 3.47, 2 at 3.48 and 2 at 3.50 Å)", "Cu3": "8 Y (2 at 3.00, 4 at 3.02 and 2 at 3.05 Å), 2 Ga at 3.44 Å and 4 Cu (2 at 3.50 and 2 at 3.56 Å)", "Ga": "8 Y (4 at 3.04 and 4 at 3.05 Å) and 6 Cu (4 at 3.44 and 2 at 3.50 Å)"}, "lowest_mixture_of_other_formulas": [{"formula": "YCu", "space_group": "Pnma", "share_of_atoms": 0.833, "formation_energy_eV_per_atom": -0.242, "structure_is_from": "the Materials Project"}, {"formula": "YGa", "space_group": "Cmcm", "share_of_atoms": 0.167, "formation_energy_eV_per_atom": -0.764, "structure_is_from": "the Materials Project"}], "energy_above_that_mixture_meV_per_atom": 32}, "structure": {"cell": {"a": 4.909, "b": 14.771, "c": 7.001}, "sites": [["Y", "4k", 0, 0, 0.2442], ["Y", "8n", 0, 0.3313, 0.2479], ["Cu", "2b", 0.5, 0, 0], ["Cu", "4i", 0, 0.1668, 0], ["Cu", "4j", 0, 0.1628, 0.5], ["Ga", "2c", 0.5, 0, 0.5]], "relaxed_in": "r²SCAN", "before_relaxation": {"source": "a calculated one from the Alexandria database", "space_group": "Cmmm", "cell": {"a": 4.944, "b": 14.829, "c": 7.037}, "sites": [["Y", "4k", 0, 0, 0.2443], ["Y", "8n", 0, 0.3316, 0.2482], ["Cu", "2b", 0.5, 0, 0], ["Cu", "4i", 0, 0.1674, 0], ["Cu", "4j", 0, 0.1627, 0.5], ["Ga", "2c", 0.5, 0, 0.5]]}}, "notes_on_the_results": {"notes": ["The relaxed crystal is itself among the listed phases, one from Alexandria.", "No lower state came from starting with parallel or opposed spins."]}, "run_times": {"relaxation_and_ground_state": ["The learned potential PET-MAD, first guess at the structure, which DFT may not use (12 atoms): 16 s on 4 vCPUs (AMD EPYC).", "r²SCAN single point, 8 runs (12 atoms): from 13 s (144 k-points, light settings) to 37 s (144 k-points, spin-polarised, light settings) on 4 vCPUs (AMD EPYC), summing to 3.2 min.", "r²SCAN single point, 4 runs: from 10 s (12 atoms, 360 k-points) to 24 s (24 atoms, 72 k-points, spin-polarised, light settings) on 16 vCPUs (AMD EPYC), summing to 65 s.", "r²SCAN relaxation, 2 runs (12 atoms): 14 s (144 k-points, 5 steps) and 18 s (360 k-points, 4 steps) on 16 vCPUs (AMD EPYC).", "r²SCAN single point with band energies (12 atoms, 200 k-points, bands at 190 k-points): 17 s on 16 vCPUs (AMD EPYC).", "Together these used 44 vCPU-minutes."]}}